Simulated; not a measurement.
{"formula": "Ti6IrBi", "space_group": "Pm-3", "property": "magnetic ground state among collinear orders", "method": {"name": "r²SCAN", "program": "dft", "known_error": "On metals with no moment on V to Ni or in an f shell in our tests, it told rightly whether a magnet has a net moment or is an antiferromagnet in 4 of 7, gave moments to 7 of 18 that have no magnetic order, and made weak magnets' moments several times too large. Its competing phases and elements may have used one too. Put on one zero, their energies agreed within 0.13 meV per atom in nine of ten, but about one magnetic run in fifty ended in another state."}, "notes": ["The moments are spins alone, and a site's is that within a sphere whose radius is about 0.4 of its atom's shortest bond.", "The values with spin–orbit coupling rest on a further run, with no atom moved and the spins started along c. All the others leave it out."], "caution": "Some of these results are doubtful; see the notes after them.", "values": {"magnetic_order": "antiferromagnetic", "kind_of_order_is_decided_in_this_method": false, "net_moment_μB_per_formula_unit": 0.0, "site_moments_μB": {"Ti": [0.26, -0.26, 0.03, -0.03, 0.0]}, "with_spin_orbit": {"sizes_of_spin_moments_μB": {"Ti": {"from": 0.0, "to": 0.25}}}, "without_it_on_the_same_k_points": {"sizes_of_spin_moments_μB": {"Ti": {"from": 0.0, "to": 0.25}}}, "list_of_orders": [{"order": "the ground state's order (spins opposed in all of the Ti–Ti pairs at 2.73 Å)", "energy_meV_per_magnetic_atom": -2.1}, {"order": "no moments", "energy_meV_per_magnetic_atom": 0}]}, "structure": {"cell": {"a": 5.136}, "sites": [["Ti", "6f", 0.2341, 0, 0.5], ["Ir", "1a", 0, 0, 0], ["Bi", "1b", 0.5, 0.5, 0.5]], "relaxed_in": "r²SCAN", "starting_structure": "a calculated one from the Open Quantum Materials Database"}, "ground_state": {"method": "r²SCAN", "program": "dft", "energy_above_hull_meV_per_atom": 28}, "notes_on_the_results": {"notes": ["By their coarse meshes of k-points, the list's energies can be several meV off.", "The magnetic order is undecided, since the lowest states are too close to rank with confidence. The values are for one of them. Spins are parallel out to 2.40 Å, and opposed in all of the Ti–Ti pairs at 2.73 Å. The spins form (110) layers 1.7 to 1.9 Å apart, two up and two down. Only some starts reach its moments, and DFT often gives such a metal moments that the real one lacks, so this one's may not be real.", "This is the lowest state found from 11 collinear starts. The list's distances and energies, per magnetic atom, are from rougher runs with fewer k-points, on the structure relaxed from parallel spins. With the two compared states relaxed and with the full k-points, this state lies 3.2 meV per magnetic atom below the state without moments. The atoms that count as magnetic here are 1/3 of the Ti."]}}